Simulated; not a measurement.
{"formula": "Li3TaO4", "space_group": "P2/c", "property": "surface energy and band edges", "of": {"face": "(1 1 -1)", "termination": "Li2O, with LiO at 0.20 Å, 2 O at 0.42 Å, LiTa at 0.57 Å, 2 O at 0.74 Å, Ta at 0.88 Å and LiO at 1.00 Å beneath it as cut"}, "method": {"name": "r²SCAN on a slab, with HSE06 for the band edges that are marked so", "program": "dft", "known_error": "In our tests on ten faces, ionisation energies were on average 0.4 eV off in HSE06 and 0.8 in r²SCAN, and up to 1.1 and 1.7 too low (MgO), and seven faces' affinities 0.3 and 0.4 eV off on average, and up to 0.9 and 1.2; the surface energy is untested."}, "notes": ["The band edges are the crystal's own, and leave out the face's states in the gap.", "The cut parts a slightly buckled plane of atoms, and a face that ends in the whole plane can have very different values.", "The cut breaks 20.6 Li–O (2.05 to 2.23 Å) and 5.6 Ta–O (2.13 to 2.14 Å) bonds per nm², for the two new faces together.", "The slab is bare and stoichiometric. A learned potential (PET-OMat) chose its cut and starting positions, from which r²SCAN relaxed it, with its middle held. A reconstruction may have been missed.", "The values leave out spin–orbit coupling.", "The remaining notes are on the crystal's structure and ground state.", "In a wide-gap oxide of Ti, V, Nb, Ta, Mo or W, the gap in r²SCAN is typically 0 to 15% below the measured edge of absorption, by our tests."], "structure": {"cell": {"a": 6.007, "b": 5.983, "c": 12.771, "beta": 103.52}, "sites": [["Li", "2e", 0, 0.109, 0.25], ["Li", "2e", 0, 0.6668, 0.25], ["Li", "2f", 0.5, 0.6199, 0.25], ["Li", "4g", 0.1249, 0.1253, 0.5828], ["Li", "4g", 0.1739, 0.3767, 0.0915], ["Li", "4g", 0.3248, 0.125, 0.9245], ["Ta", "2f", 0.5, 0.0903, 0.25], ["Ta", "4g", 0.3008, 0.3773, 0.4164], ["O", "4g", 0.0928, 0.386, 0.9119], ["O", "4g", 0.0964, 0.1393, 0.4207], ["O", "4g", 0.2595, 0.1136, 0.7451], ["O", "4g", 0.2711, 0.3612, 0.2583], ["O", "4g", 0.4291, 0.3878, 0.5746], ["O", "4g", 0.4352, 0.1413, 0.0919]], "relaxed_in": "r²SCAN", "starting_structure": "a calculated one from the Materials Project", "slab": {"atoms": 240, "thickness_A": 20.9, "surface_cell": {"a": 8.48, "b": 12.78, "gamma": 80.4}}}, "values": {"surface_energy_J_per_m2": 0.8, "ionisation_energy_eV": 6.55, "electron_affinity_eV": 1.42, "ionisation_energy_hse06_eV": 7.29, "electron_affinity_hse06_eV": 1.06, "gap_at_face_eV": 4.93, "filled_surface_states_above_valence_top_eV": 0.2, "tensile_surface_stress_averaged_over_directions_N_per_m": 1.1, "outer_atoms_move_out_from_slab_middle_A": {"Li": {"least": -0.06, "greatest": 0.06}, "O": 0.04}}, "ground_state": {"method": "r²SCAN", "program": "dft", "energy_above_hull_meV_per_atom": 0, "magnetic_order": "none"}, "run_times": {"this_property": ["The learned potential PET-OMat, first guess at the structure, which DFT may not use (48 atoms): 9 s on 4 vCPUs (Intel Xeon).", "The learned potential PET-OMat, screening and relaxations of candidate slabs, 4 runs: from 1.7 min (at most 128 atoms, 1 face) to 16 min (at most 200 atoms, 8 faces) on 16 vCPUs (AMD EPYC), summing to 34 min.", "r²SCAN relaxation in a fixed cell, 6 runs (cell with vacuum): from 18 s (48 atoms, 9 k-points, 8 steps) to 2.6 min (240 atoms, 4 k-points, 8 steps) on 16 vCPUs (AMD EPYC), summing to 6.9 min.", "r²SCAN single point, 12 runs: from 7 s (48 atoms, 36 k-points) to 2.0 min (240 atoms, 6 k-points, cell with vacuum) on 16 vCPUs (AMD EPYC), summing to 6.7 min.", "r²SCAN single point (48 atoms, 6 k-points, cell with vacuum): 19 s on 4 vCPUs (AMD EPYC).", "r²SCAN single point with band energies, 4 runs: from 7 s (48 atoms, 24 k-points, bands at 1 k-point) to 4.6 min (240 atoms, 6 k-points, bands at 17 k-points, cell with vacuum) on 16 vCPUs (AMD EPYC), summing to 8.4 min.", "r²SCAN single point with band energies (48 atoms, 12 k-points, bands at 1 k-point): 15 s on 4 vCPUs (AMD EPYC).", "HSE06 single point with band energies (48 atoms, 12 k-points, bands at 4 k-points): 36 s on 16 vCPUs (AMD EPYC).", "HSE06 single point (144 atoms, 2 k-points, cell with vacuum): 50 min on 32 vCPUs (AMD EPYC).", "HSE06 single point, 2 runs (cell with vacuum): 4.3 min (48 atoms, 6 k-points) and 13 min (96 atoms, 3 k-points) on 16 vCPUs (AMD EPYC).", "Together these used 47 vCPU-hours.", "These runs were for 3 cuts of its faces together."]}}